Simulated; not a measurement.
{"step": "Rh(acac)(CO)2* → Rh(CH3C(O)CHC(CH2)O)(CO)2* + H*", "covered_by": "B*, 20 in the cell, or 11.2 a nm²", "abbreviations": {"acac": "acetylacetonate, C5H7O2"}, "face": "Rh(211)", "about": "Part of a network of reactions for the thermal atomic layer deposition of Rh on itself. The slab was cut from the crystal at rev-vdW-DF2's lattice (a = 3.811 Å), and is 8.4 Å thick, with its lowest 50% of atoms held. It has (111) terraces three atoms wide, between (100) steps. In rev-vdW-DF2's tests of this slab with Cl, CO and an adatom, a finer k-mesh than the energies' moved an energy of adsorption by up to 0.02 eV (1.3%), a wider cell (where the site was the same) by 0.006 eV (0.4%), and more held layers by 0.03 eV (1.7%), where the percentages are of those energies' mean size. The clean slab has no moment in rev-vdW-DF2, but r²SCAN+rVV10 has a magnetic state that is 2 meV an atom lower, which isn't used.", "method": "Plane-wave PAW DFT in our DFT code. rev-vdW-DF2 made the structures and vibrations, from starts that learned potentials proposed, and r²SCAN+rVV10, optB88-vdW and RPBE are single points on those structures. optB88-vdW is close kin to rev-vdW-DF2, so their agreement shows little. RPBE has no dispersion, so it binds large fragments too weakly, to the slab and to each other. A star marks what is adsorbed. Energies are electronic, with no zero-point energy unless they say so. PET-MAD ran with D3 dispersion. The slab is Rh120, with its lowest 60 atoms held, in a cell of 1.78 nm² by 27.5 Å, with a dipole correction. Its k-mesh is 2×2 shifted for structures and 2×2 shifted for energies, which are extrapolated from a Gaussian smearing of 0.2 eV. Each energy had a search for lower electronic states. rev-vdW-DF2's also tested for a magnet, and the other methods have spin only where it found one. In a bond or a structure the slab's atoms are marked (s) and the layer's (l), and z is from the slab's highest atom under the layer alone. Atoms count as bonded within 1.22 times the sum of their covalent radii plus 0.1 Å, and hollows of different stacking aren't told apart. Wavenumbers are with the slab held still, so by the reduced mass the stretch of a bond to one of its atoms is too low, by up to about half where that atom is much the lighter. The layer is held still too, so the stretch of a heavy atom's bond to one of its light atoms can be several times too low. The layer serves as the surface. Its atoms stay near their places in the lowest arrangement found in which all touch the slab, and none of the slab's moves by over about 1.8 Å. Each energy is taken against that layer alone. Whatever the equation names is added to the whole layer. Whether such a layer would form, or last at a process's temperature, isn't tested here. Each reactant and product is at its lowest found, in a cell of its own with the whole layer.", "the_layer_alone_in_rev-vdW-DF2": {"copies_by_their_bonds": {"B to 5 Rh": 11, "B to 6 Rh": 6, "B to 7 Rh": 2, "B to 3 Rh": 1}, "contacts_of_bonding_length_between_copies": {"B–B": 2}, "copies_under_a_slab_atom": 9, "it_rebuilds_the_face": "It moves atoms of the slab by up to about 1.6 Å."}, "search": "The learned potential PET-MAD began 18 scans and 40 guesses with the bonds half made, and refined the lowest. DFT tried 2 of its lowest paths, and a lower one may exist. Moves between sites are taken to be faster than the step.", "known_errors": ["Against 15 barriers of small molecules on Ru, Rh, Ir and NiAl, derived from measurements (three are those of functionals that match molecular beams, one of them RPBE), the mean absolute error was 0.41 eV (46% of the mean size) in rev-vdW-DF2, 0.50 (55%) in r²SCAN+rVV10, 0.35 (39%) in optB88-vdW and 0.16 (18%) in RPBE. On average rev-vdW-DF2 put the 7 from the gas 0.56 eV (77%) too low, the 5 splittings on the surface 0.29 eV (31%) too low and the 3 recombinations 0.28 eV (22%) too high. In rev-vdW-DF2, 29 differences between them of over 0.2 eV (0.87 on average) were 58% off, and 86% had the right sign. So rev-vdW-DF2 missed our pass mark (0.2 eV and 25%, with differences under 50% off and 85% right in sign). RPBE met it. Trends between faces are barely tested. No measured case had a halogen, a precursor or a large ligand, or was on Mo or a silicide.", "In all 26 whole reactions that were checked against tabulated enthalpies (of metal halides, carbonyls and RuO₄), all four methods put the way from the gaseous precursor to the film too far uphill, by a mean 1.6 to 1.9 eV a molecule (47% to 57% of the mean size). Their spread doesn't show this error, and how it's shared among the steps is unknown.", "That check is of clean faces. Among spectators only two values were checked, water's binding among O on Ru and CO's barrier to burning among O on Rh (with 0.44 of a layer, against the measured 0.5), and the mean absolute error was 0.18 eV (20% of the mean size) in rev-vdW-DF2, 0.33 (37%) in r²SCAN+rVV10, 0.18 (21%) in optB88-vdW and 0.27 (30%) in RPBE. These are too few for a pass.", "A lower arrangement may exist. A fragment that is no step's reactant has seldom had such a start.", "Of 161 random states and tops on covered faces, a search twice as long from another seed found one lower by over 0.1 eV for 29 (18%), by 1.12 eV at most, and only a higher one for 25. It found one for 1 of the 2 that had none.", "In 14 random cases with no spin in the narrower cells, VASP's r²SCAN+rVV10 gave the saddles' heights over their two ends within 0.008 eV of this program's on average (1.0% of their mean size), and 0.04 eV at worst."], "outcome": "The top is a saddle that was converged on DFT's forces, with a negative curvature along its mode. DFT relaxations from its two sides gave the structures before and after it. Those could stop at 0.05 eV/Å, so either may be a shelf and no true minimum.", "top_above_the_reactants_eV": {"covered": {"rev-vdW-DF2": 0.5, "r²SCAN+rVV10": 0.44, "optB88-vdW": 0.66, "RPBE": 0.89, "range": "0.45 eV, 72% of their mean size (0.22 eV without RPBE)"}, "clean": {"rev-vdW-DF2": 0.53, "r²SCAN+rVV10": 0.47, "optB88-vdW": 0.67, "RPBE": 0.84}}, "top_above_the_free_molecule_eV": {"covered": {"rev-vdW-DF2": -2.86, "r²SCAN+rVV10": -3.41, "optB88-vdW": -2.71, "RPBE": -0.29, "range": "3.12 eV, 135% of their mean size (0.70 eV without RPBE)", "signs": "agree"}, "clean": {"rev-vdW-DF2": -3.59, "r²SCAN+rVV10": -4.3, "optB88-vdW": -3.4, "RPBE": -0.84}}, "rise_of_the_top_from_the_clean_face_eV": {"rev-vdW-DF2": 0.73, "r²SCAN+rVV10": 0.88, "optB88-vdW": 0.69, "RPBE": 0.56, "range": "0.32 eV, 45% of their mean size (0.19 eV without RPBE)", "signs": "agree"}, "rates": {"about": "By transition-state theory, at kT/h over the highest in free energy of the top and the two sides, with no tunnelling, diffusion or count of equivalent paths. Where two fragments meet, a constant is per site, and is to be multiplied by both coverages. The adsorbate's atoms vibrate harmonically on a rigid slab, with imaginary modes and those under 50 cm⁻¹ raised to that, which understates the entropy of what is loosely bound. They leave out the layer's own vibrations and the entropy of its arrangements. The products apart have no energy here, so no rise to them is counted.", "°C": [200, 300, 400], "forward": {"rev-vdW-DF2_zero_point_change_to_the_top_eV": -0.16, "rev-vdW-DF2_prefactor_over_the_top_at_300_°C_per_s": "1.1e+12", "log10_rate_constant_per_s": {"rev-vdW-DF2": [8.3, 9.0, 9.5], "r²SCAN+rVV10": [9.0, 9.5, 9.9], "optB88-vdW": [6.7, 7.7, 8.4], "RPBE": [4.2, 5.6, 6.6], "range": [4.8, 3.9, 3.3], "range_without_RPBE": [2.3, 1.8, 1.5]}}, "from_the_gas": {"about": "Of an ideal gas that is trapped at every collision, and then either leaves or takes this step, on 15 sites a nm².", "collisions_per_site_and_s_at_10_Pa": [5000.0, 4600.0, 4200.0], "log10_chance_per_collision": {"rev-vdW-DF2": [0.0, 0.0, 0.0], "r²SCAN+rVV10": [0.0, 0.0, 0.0], "optB88-vdW": [0.0, 0.0, 0.0], "RPBE": [-2.9, -3.6, -4.0], "range": [2.9, 3.6, 4.0], "range_without_RPBE": [0.0, 0.0, 0.0]}}}, "in_rev-vdW-DF2": {"apart": {"Rh(acac)(CO)2*": "Rh to 1 B and 2 Rh; C to 1 Rh (×3)"}, "along_the_path": {"before": {"eV_against_the_top_on_the_structures_mesh": -0.48, "parting_C11–H14_Å": 1.1, "bonded": "Rh to 1 B and 3 Rh; C to 1 Rh (×3)"}, "top": {"eV_against_the_top_on_the_structures_mesh": 0.0, "parting_C11–H14_Å": 1.49, "bonded": "Rh to 1 B and 3 Rh; C to 1 Rh (×5); H to 1 Rh"}, "after": {"eV_against_the_top_on_the_structures_mesh": -0.85, "parting_C11–H14_Å": 3.24, "bonded": "Rh to 1 B and 3 Rh; C to 1 Rh (×4); H to 3 Rh"}}, "at_the_top": {"bonds_to_the_slab_Å": {"Rh1–B(l)": [2.14], "Rh1–Rh(s)": [2.66, 2.68, 3.13], "C8–Rh(s)": [2.19], "C10–Rh(s)": [2.53], "C11–Rh(s)": [2.31], "H14–Rh(s)": [1.7], "C16–Rh(s)": [1.96], "C18–Rh(s)": [1.94]}, "own_bonds_Å": {"C2–C6": 1.5, "Rh1–O7": 2.1, "C6–O7": 1.27, "C6–C8": 1.45, "C8–C10": 1.47, "C10–C11": 1.47, "Rh1–O15": 2.07, "C10–O15": 1.29, "Rh1–C16": 2.07, "C16–O17": 1.17, "Rh1–C18": 2.09, "C18–O19": 1.17}, "bader_charge_e": -0.42, "bader_charges_e": {"Rh1": 0.6, "C2": 0.01, "C6": 0.78, "O7": -1.07, "C8": -0.13, "C10": 0.72, "C11": -0.12, "O15": -1.06, "C16": 0.86, "O17": -1.08, "C18": 0.86, "O19": -1.08}, "work_function_eV": {"the_layer_alone": 5.22, "with_it": 4.96}, "wavenumbers_cm-1": "878i 55 61 74 81 91 111 148 154 167 170 197 207 245 255 280 306 342 344 370 385 390 424 434 440 452 470 526 574 643 660 806 873 908 920 980 993 1057 1074 1149 1206 1336 1348 1387 1397 1403 1418 1456 1609 1852 1871 2929 2998 3000 3021 3038 3083", "structure_Å": "Rh1 0.00 0.00 1.32; C2 3.15 2.64 2.68; H3 4.16 2.70 2.24; H4 3.25 2.51 3.77; H5 2.61 3.58 2.49; C6 2.38 1.47 2.14; O7 1.11 1.53 2.23; C8 3.11 0.31 1.66; H9 4.20 0.39 1.77; C10 2.59 -1.05 1.85; C11 3.54 -2.17 1.90; H12 3.17 -2.99 2.53; H13 4.58 -1.89 2.11; H14 3.89 -3.12 0.81; O15 1.36 -1.30 2.16; C16 -1.63 1.28 1.34; O17 -2.21 1.67 2.28; C18 -1.27 -1.66 1.28; O19 -1.80 -2.15 2.20; Rh(s) 2.53 0.51 -0.45; Rh(s) -1.37 1.26 -0.60; Rh(s) -0.85 -1.62 -0.62; B(l) 0.44 0.09 -0.77; Rh(s) 3.00 -2.25 -0.35"}}, "notes": ["Rh(acac)(CO)2* is bound differently on the clean face (Rh to 5 Rh; C to 1 Rh (×4); O to 1 Rh), so the two faces' values are of unlike states.", "The two faces' tops are bound in unlike ways, so their difference includes a change of path."], "doubts": ["Some of these results are doubtful; see the notes after them."], "notes_on_the_results": {"doubts": ["Rh(acac)(CO)2* moves an atom of the slab or the layer by 0.94 Å, so it doesn't simply lie on the face as that was cut.", "In rev-vdW-DF2 1 of 4 starts of Rh(acac)(CO)2* on the clean face didn't stay as they were. The lowest of those became Rh(CO)2* + acac*, 0.12 eV above the given state, which may be short-lived."]}, "run_times": ["a search for a fragment's layers with the learned potential PET-MAD (162 atoms): 10,032 s on 16 vCPUs (AMD EPYC).", "anneals by molecular dynamics, and relaxations with a learned potential, and not DFT (140 atoms): 76 s on one shared H100.", "relaxations with a learned potential, and not DFT (140 atoms): 1 s on one shared H100.", "rev-vdW-DF2 relaxation of a slab in our DFT code, 4 runs (140 atoms): 194 to 329 s each on 16 vCPUs (AMD EPYC).", "rev-vdW-DF2 single point on a slab in our DFT code, with a search for lower electronic states, 4 runs (140 to 159 atoms): 91 to 1,140 s each on 16 vCPUs (AMD EPYC, Intel Xeon).", "a search for a fragment's poses with the learned potential PET-MAD (159 atoms): 4,539 s on 16 vCPUs (Intel Xeon).", "a search for a step's saddles with the learned potential PET-MAD (159 atoms): 1,705 s on 16 vCPUs (Intel Xeon).", "rev-vdW-DF2 search for a saddle and its ends in our DFT code, with the learned potential PET-MAD choosing the steps (159 atoms): 7,868 s on 16 vCPUs (Intel Xeon).", "r²SCAN+rVV10 single point on a slab in our DFT code, with a search for lower electronic states, 2 runs (140 to 159 atoms): 350 to 618 s each on 16 vCPUs (AMD EPYC, Intel Xeon).", "optB88-vdW single point on a slab in our DFT code, with a search for lower electronic states, 2 runs (140 to 159 atoms): 194 to 731 s each on 16 vCPUs (Intel Xeon).", "RPBE single point on a slab in our DFT code, with a search for lower electronic states, 2 runs (140 to 159 atoms): 81 to 274 s each on 16 vCPUs (AMD EPYC, Intel Xeon).", "rev-vdW-DF2 force constants of an adsorbate by finite differences in our DFT code, 4 runs (159 atoms): 1,372 to 2,348 s each on 16 vCPUs (AMD EPYC, Intel Xeon)."]}